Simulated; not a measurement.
{"defect": "La in place of Ti", "place": "1.2 Å from the electrode's outer plane at interface 1", "stack": "amorphous HfO₂ between TiN(001) electrodes with 5.2 more O per nm²", "series": ["The electrode's outermost Ti site at interface 1, in a stack of amorphous HfO₂ between TiN(001) electrodes with 5.2 more O per nm², by what takes it", "La in place of Ti, in a stack of amorphous HfO₂ between TiN(001) electrodes with 5.2 more O per nm², by its depth"], "model": "The clean cell has 301 atoms and an area of 116 Å², with sides of 10.8 and 10.8 Å. It repeats the electrode and the oxide with no vacuum, so it's a shorted capacitor with two interfaces, whose outer planes of metal are 20.0 Å apart. The electrode is 5 atomic planes of rock-salt TiN(001). It has r²SCAN's lattice. The oxide has 6 O atoms beyond its formula for each interface. So thin a glass lies partly in layers along the electrodes. In r²SCAN this glass's bands lie about 0.3 eV higher in its middle than near its faces, which a charged defect feels, and which the given edges average out. The learned potential PET-MAD melted the oxide and cooled it over 19 ps to its bulk's density, with springs that kept the electrode whole and the layers from mixing. r²SCAN took the lowest of 3 such stacks, tried 14 local disturbances on it (none of the last round lowered it by over 0.06 eV), and relaxed its atoms and period. It is one model, and a real interface has many structures. A barrier comes from a straight line through the oxide's inner potentials, extended towards the metal, though in a glass they can bend. ", "method": "Plane-wave PAW DFT, with waves that fade out about a cutoff of 510 eV and end at 561, a shifted 2×2×1 k-mesh and 0.2 eV of Gaussian smearing, extrapolated to none. The meta-GGA r²SCAN relaxed all the atoms. The screened hybrid HSE06, the meta-GGA LAK and the GGA PBEsol are single points on its structures. Each functional's last run had a search for lower electronic states, and a free spin unless a note says otherwise. A hybrid gives the oxide the widest gap of these, and is the least suited to the metal. The learned potential PET-MAD relaxed 14 starts at this site. r²SCAN relaxed 2 of the resulting forms. Before r²SCAN's lowest form was chosen, another learned potential relaxed 64 distortions of the best so far, which gave no new form to try. The lattice is the clean stack's. Every formation energy includes r²SCAN's step to a 4×4×1 mesh, which is −0.02 eV. The oxide's band edges are its bulk's in the same functional, lined up by the potential at its inner atoms. A glass's lie in the tails of its bands. The cell is neutral, so any charge on the defect comes from the electrodes, whose Fermi level sets it. Every value is for this cell's 8.6 × 10¹³ defects per cm², with no correction to a lone defect. Inside the oxide that density favours smaller charges, lowers a positive defect's levels and raises a negative one's. No value has vibrations or temperature.", "known_errors": "Against 10 measured barriers for electrons, in stacks with stoichiometric interfaces, HSE06 was 1.34 eV off on average (42% of their size), mostly too low. That failed our check, as it did no better between like cases than predicting no change. Against 8 measured barriers for electrons, in stacks with oxidised interfaces, HSE06 was 0.80 eV off on average (25% of their size), mostly too low. That failed our check, as it did no better between like cases than predicting no change. A defect's shift of the barrier had the measured sign in 9 of 9 cases in HSE06, as a median over sites, though 7 of those medians were under 0.1 eV. No formation energy or size of a shift was checked. Where this model's barriers differ from a real gate's, a defect inside the oxide can take another charge there, and its energy differs by about its charge times that. In r²SCAN, doubling the cell's area (at one k-point) lowered the formation energies of charged defects inside the oxide by 0.07 to 0.21 eV in HfO₂ (four cases, averaging 3.5% of their mean size) and by 0.4 to 0.5 eV in SiO₂ (three, 23%). It moved two in amorphous Al₂O₃ by −0.1 and +0.7 eV, the second of which had rebuilt the small cell's glass, and two at an interface by up to 0.06 eV. A harder search, from other random starts, agreed within 0.02 eV in 22 of 23 sampled cases, and lowered one O vacancy in a glass by 1.4 eV (23%). Both used only PET-MAD. Further starts from another learned potential lowered 5 of 50 cases by over 0.1 eV, by a median of 0.4 eV (19%) and up to 4.8, and the method says whether this case had those. No search annealed, so a lower form can still be missed, above all in a glass.", "notes": ["In r²SCAN the bonding also changed over 5 Å from the defect (Hf211–O253), which is particular to this model, and the bands' shifts include that dipole."], "conventions": "A formation energy exchanges atoms with double hcp La and hcp Ti. A solid element has its r²SCAN structure and no spin, and a hybrid's energy for a metal is a doubtful zero. Edges and peaks count from the Fermi level, and the near atoms' places from the defect, with z rising through the oxide from interface 1 to 2. The barrier runs from the Fermi level to the oxide's conduction edge. The bands' shift fades towards a far electrode because the two are shorted. The barrier's shift follows that of the bands back to the nearer interface, and a positive one raises the electrode's effective work function. A peak is one in the density of Kohn–Sham states on the oxide's atoms near the defect, between −5 and +2.8 eV, and isn't a charge transition level. An orbital of both spins that lay wholly on those atoms would count as two states.", "the_site_in_the_clean_stack_in_r²SCAN": [{"atom": "Ti117", "bonds_angstrom": ["O 1.73", "N 2.14", "N 2.15", "N 2.17", "N 2.17", "N 2.42"], "bader_charge": 2.05}], "formation_energy_eV": {"HSE06": -0.02, "LAK": -0.06, "r²SCAN": -0.25, "PBEsol": -0.2}, "shift_of_that_barrier_eV": {"HSE06": 0.14, "LAK": 0.14, "r²SCAN": 0.13, "PBEsol": 0.13}, "agreement_of_the_functionals": {"formation_energy": "within 0.05 eV of zero in some, with a spread of 0.23 eV", "shift_of_the_barrier": "the same sign in all, with a spread of 0.01 eV, or 7% of its mean size"}, "relaxed_structure": {"r²SCAN": {"bonds_angstrom": {"La302": {"O223": 2.43, "O132": 2.49, "N112": 2.51, "N106": 2.52, "N113": 2.68, "N107": 2.7, "O275": 2.72, "O294": 2.8, "O282": 3.01}}, "new_bonds_between_host_atoms_angstrom": {"Hf154–O223": 2.24, "Hf267–O292": 2.35, "Hf280–O292": 2.21}, "broken_bonds_angstrom": {"O149–Hf154": 3.01, "Hf211–O253": 2.98}, "largest_move_of_a_host_atom_angstrom": {"within 5 Å": 1.64, "beyond": 0.41}, "near_atoms_angstrom": {"La302": [0.0, 0.0, 0.0], "O223": [0.0, 0.42, 2.39], "O132": [-1.45, -1.91, 0.68], "N112": [0.36, -1.35], "N106": [0.51, -1.31], "N113": [-2.29, -0.33, -1.34], "N107": [-0.6, 2.23, -1.39], "O275": [1.03, 0.62], "O294": [2.21, -1.5, 0.81], "O282": [-2.36, 1.71, 0.76], "Ti116": [2.45, -1.63, -1.11], "Ti109": [1.54, 2.59, -1.11], "Ti124": [-1.83, -2.43, -1.08], "Hf160": [-0.7, 2.29, 2.18], "Ti118": [-2.54, 1.76, -1.2], "N83": [-0.11, 0.08, -3.4], "Hf176": [-1.78, -1.7, 2.67]}}}, "electrons": {"HSE06": {"those_edges_as_the_layer_of_defects_shifts_them_eV": {"valence": -2.76, "conduction": 2.8}, "peaks_that_it_adds_in_that_gap": "none found", "bader_charges": {"La302": 2.1, "O223": -1.38, "O132": -1.29, "N112": -1.66, "N106": -1.69, "N113": -1.65, "N107": -1.64}, "their_changes_from_the_clean_stack": {"O223": -0.23, "O132": -0.11, "N112": 0.06, "N106": 0.03, "N113": 0.06, "N107": 0.09}, "spin_on_the_near_atoms_muB": 0.0, "shift_of_the_oxide's_bands_eV_by_distance_from_that_interface": {"4 Å": 0.03, "7 Å": 0.12, "10 Å": 0.14, "13 Å": 0.15, "16 Å": 0.1}}, "LAK": {"those_edges_as_the_layer_of_defects_shifts_them_eV": {"valence": -2.12, "conduction": 2.47}, "peaks_that_it_adds_in_that_gap": "none found", "bader_charges": {"O223": -1.37, "O132": -1.28, "N112": -1.67, "N106": -1.69, "N113": -1.66, "N107": -1.65}, "their_changes_from_the_clean_stack": {"O223": -0.23, "O132": -0.1, "N112": 0.06, "N106": 0.04, "N113": 0.06, "N107": 0.09}, "spin_on_the_near_atoms_muB": 0.0, "shift_of_the_oxide's_bands_eV_by_distance_from_that_interface": {"4 Å": 0.04, "7 Å": 0.12, "10 Å": 0.14, "13 Å": 0.14, "16 Å": 0.1}}, "r²SCAN": {"those_edges_as_the_layer_of_defects_shifts_them_eV": {"valence": -2.03, "conduction": 2.41}, "peaks_that_it_adds_in_that_gap": "none found", "bader_charges": {"O223": -1.35, "O132": -1.26, "N112": -1.61, "N106": -1.64, "N113": -1.61, "N107": -1.59}, "their_changes_from_the_clean_stack": {"O223": -0.23, "O132": -0.11, "N112": 0.06, "N106": 0.03, "N113": 0.05, "N107": 0.09}, "spin_on_the_near_atoms_muB": 0.0, "shift_of_the_oxide's_bands_eV_by_distance_from_that_interface": {"4 Å": 0.05, "7 Å": 0.12, "10 Å": 0.14, "13 Å": 0.14, "16 Å": 0.09}}, "PBEsol": {"those_edges_as_the_layer_of_defects_shifts_them_eV": {"valence": -1.76, "conduction": 2.13}, "peaks_that_it_adds_in_that_gap": "none found", "bader_charges": {"La302": 1.97, "O223": -1.3, "O132": -1.2, "N112": -1.53, "N106": -1.55, "N113": -1.52, "N107": -1.51}, "their_changes_from_the_clean_stack": {"O223": -0.23, "O132": -0.1, "N112": 0.06, "N106": 0.03, "N113": 0.05, "N107": 0.08}, "spin_on_the_near_atoms_muB": 0.0, "shift_of_the_oxide's_bands_eV_by_distance_from_that_interface": {"4 Å": 0.05, "7 Å": 0.11, "10 Å": 0.13, "13 Å": 0.14, "16 Å": 0.09}}}, "run_times": ["search of the defect's forms with the learned potential PET-MAD (301 atoms): 245 s on 16 vCPUs (AMD EPYC).", "relaxation with r²SCAN, 4 runs (301 atoms): 154 to 3,257 s each on 16 vCPUs (AMD EPYC, Intel Xeon, Intel Xeon 6975P-C).", "single point with r²SCAN, 4 runs (301 atoms): 286 to 3,735 s each on 32 vCPUs (AMD EPYC, Intel Xeon).", "relaxations with a learned potential, and not DFT (301 atoms): 10 s on one shared H100.", "single point with HSE06 (301 atoms): 254 s on one H200.", "run in the DFT code that needed a larger machine (301 atoms): 1,779 s on 60 vCPUs (Intel Xeon).", "single point with HSE06 (301 atoms): 273 s on one H100.", "single point with LAK, 2 runs (301 atoms): 704 to 2,171 s each on 32 vCPUs (AMD EPYC, Intel Xeon).", "single point with PBEsol, 2 runs (301 atoms): 631 to 1,116 s each on 32 vCPUs (AMD EPYC, Intel Xeon)."]}